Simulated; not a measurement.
{"formula": "Ca4Ta2O9", "space_group": "P2_1/c", "property": "elastic stiffness", "method": {"name": "r²SCAN, from the stresses under strains of about 1% with the atoms relaxed, at 0 K", "program": "dft", "known_error": "In our tests of r²SCAN on semiconductors and insulators without moments, the bulk modulus was typically 6% from the measured one (167 crystals), and the shear modulus 4%, mostly too high (57)."}, "notes": ["The constants are the independent ones, in Voigt's notation, with x along a and y in the plane of a and b.", "The first three moduli are a polycrystal's, as Hill's means of Reuss's and Voigt's bounds, and they give the sound speeds and the Debye temperature. The hydrostatic bulk modulus is a single crystal's, in the limit of zero pressure. The minimum conductivity is Cahill's estimate of what vibrations alone would carry in the same solid fully disordered, at high temperature, and isn't the crystal's.", "An elastically stable crystal can still have unstable vibrations.", "The values leave out spin–orbit coupling.", "The remaining notes are on the crystal's structure and ground state.", "In a wide-gap oxide of Ti, V, Nb, Ta, Mo or W, the gap in r²SCAN is typically 0 to 15% below the measured edge of absorption, by our tests."], "structure": {"cell": {"a": 9.807, "b": 5.519, "c": 17.046, "beta": 124.04}, "sites": [["Ca", "2a", 0, 0, 0], ["Ca", "2d", 0.5, 0, 0.5], ["Ca", "4e", 0.0463, 0.0196, 0.395], ["Ca", "4e", 0.2855, 0.5033, 0.7709], ["Ca", "4e", 0.3773, 0.0183, 0.0715], ["Ta", "4e", 0.174, 0.5079, 0.3358], ["Ta", "4e", 0.3322, 0.5105, 0.1641], ["O", "4e", 0.0458, 0.699, 0.7498], ["O", "4e", 0.1226, 0.6154, 0.4238], ["O", "4e", 0.172, 0.1702, 0.5533], ["O", "4e", 0.1979, 0.7039, 0.6293], ["O", "4e", 0.2236, 0.0923, 0.735], ["O", "4e", 0.2638, 0.2103, 0.4038], ["O", "4e", 0.378, 0.6783, 0.3987], ["O", "4e", 0.4434, 0.6183, 0.1069], ["O", "4e", 0.48, 0.2089, 0.2176]], "relaxed_in": "r²SCAN", "starting_structure": "a calculated one from the Materials Project"}, "values": {"bulk_modulus_GPa": 141, "shear_modulus_GPa": 76.9, "young_modulus_GPa": 195, "poisson_ratio": 0.27, "elastically_stable": true, "elastic_constants_GPa": {"C11": 248, "C12": 91.5, "C13": 83.4, "C22": 240, "C23": 92.7, "C33": 246, "C44": 75.7, "C55": 84.2, "C66": 70.1, "C15": 0.2, "C25": 9.1, "C35": 5.6, "C46": 0.4}, "density_g_per_cm3": 5.79, "hydrostatic_bulk_modulus_GPa": 141, "bulk_modulus_bounds_GPa": [141, 141], "shear_modulus_bounds_GPa": [76.6, 77.1], "universal_anisotropy_index": 0.03, "bulk_over_shear_modulus": 1.83, "young_moduli_along_x_y_z_GPa": [202, 188, 199], "linear_compressibilities_along_x_y_z_per_TPa": [2.36, 2.36, 2.38], "longitudinal_sound_speed_km_per_s": 6.49, "transverse_sound_speed_km_per_s": 3.64, "mean_sound_speed_km_per_s": 4.06, "debye_temperature_K": 517, "minimum_lattice_thermal_conductivity_W_per_m_K": 1.4}, "ground_state": {"method": "r²SCAN", "program": "dft", "energy_above_hull_meV_per_atom": 0, "magnetic_order": "none"}, "run_times": {"this_property": ["r²SCAN relaxation in a fixed cell for the elastic constants, 9 runs (60 atoms, 24 k-points): from 21 s (1 step) to 65 s (7 steps) on 16 vCPUs (AMD EPYC), summing to 7.6 min."]}}